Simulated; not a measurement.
{"formula": "SnNb2O6", "space_group": "C2/c", "property": "relaxed structure and ground state", "method": {"name": "BLYP", "program": "dft", "in_general": "The crystal is relaxed with density functional theory in a plane-wave PAW code, using BLYP, a GGA functional, with spin. DFT starts from a learned potential's guess (PET-MAD or PET-OMat) where that lies near the starting structure, and from the starting structure too where the guess goes far. A few collinear magnetic orders are tried wherever a moment survives, and the relaxation keeps the starting symmetry unless such an order lowers it. All this is at 0 K, for perfectly ordered crystals, without zero-point energy, spin–orbit coupling, a Hubbard U or long-range dispersion forces."}, "structure": {"cell": {"a": 17.577, "b": 4.975, "c": 5.768, "beta": 92.55}, "sites": [["Sn", "4e", 0, 0.2194, 0.25], ["Nb", "8f", 0.1711, 0.244, 0.6728], ["O", "8f", 0.0745, 0.0861, 0.5967], ["O", "8f", 0.1447, 0.469, 0.9117], ["O", "8f", 0.2194, 0.0508, 0.3527]], "relaxed_in": "BLYP", "starting_structure": "a measured one from the Crystallography Open Database", "before_relaxation": {"space_group": "C2/c", "cell": {"a": 17.093, "b": 4.877, "c": 5.558, "beta": 90.85}, "sites": [["Sn", "4e", 0, 0.2405, 0.25], ["Nb", "8f", 0.1699, 0.2419, 0.6723], ["O", "8f", 0.0731, 0.0799, 0.5987], ["O", "8f", 0.1426, 0.4581, 0.9308], ["O", "8f", 0.2192, 0.0632, 0.3527]]}}, "values": {"volume_Å3_per_atom": 14.0, "density_g_per_cm3": 5.28, "formation_energy_eV_per_atom": -2.509, "band_gap_eV": 2.08, "least_direct_gap_eV": 2.17, "magnetic_order": "none"}, "measured": ["Measured at an unlisted temperature: a = 17.093 Å, b = 4.877 Å, c = 5.558 Å and β = 90.85° (Ercit and Černý, The Canadian Mineralogist 26, 899, 1988; COD 9004194). The relaxed volume is 8.8% larger. In the measured cell, the relaxed fractional coordinates put every atom within 0.13 Å of its measured place."], "notes_on_the_results": {"notes": ["Relaxed SnNb₂O₆: space group C2/c, 18 atoms in the primitive cell, 14.00 Å³ per atom, 5.28 g/cm³", "Neighbours: Sn has 4 O (2 at 2.22 and 2 at 2.43 Å) [SnO₄, all to one side, with angles of 78, 80, 93 and 148°]. Nb has 6 O at 1.85 to 2.28 Å [NbO₆ octahedron, uneven bonds, angles 77 to 100°]. O1 has 1 Nb at 1.90 Å and 2 Sn at 2.22 and 2.43 Å. O2 has 2 Nb at 1.85 and 2.11 Å (152° apart). O3 has 3 Nb (1 at 1.97, 1 at 2.19 and 1 at 2.28 Å). The shortest Nb–Nb distance is 3.49 Å, Sn–Sn 3.62 Å and Sn–Nb 3.79 Å.", "Formation energy: −2.509 eV per atom, from grey Sn (space group Fd-3m), bcc Nb (space group Im-3m) and O₂ molecules.", "Magnetism: no moments survive from a start with parallel spins.", "Band gap (BLYP): 2.08 eV, indirect, from the zone-boundary point k = (1, 0, 0) to a point near k = (1.01, 0.27, −0.17). The least direct gap is 2.17 eV, at a point near k = (0.96, 0.22, 0.08). Here k is in the reciprocal axes of the conventional cell."]}, "run_times": {"this_calculation": ["BLYP single point, 2 runs (18 atoms): 16 s (36 k-points, spin-polarised) and 27 s (196 k-points) on 4 vCPUs (Intel Xeon).", "BLYP relaxation (18 atoms, 36 k-points, 9 steps): 23 s on 4 vCPUs (Intel Xeon).", "BLYP single point with band energies (18 atoms, 36 k-points, bands at 94 k-points): 10 s on 16 vCPUs (AMD EPYC).", "BLYP single point with band energies (18 atoms, 36 k-points, bands at 30 k-points): 15 s on 4 vCPUs (Intel Xeon).", "Together these used 8.1 vCPU-minutes."]}}